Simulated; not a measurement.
{"formula": "Pt8Au", "space_group": "Immm", "property": "electric field gradients and quadrupole couplings", "method": {"name": "r²SCAN", "program": "dft", "known_error": "These runs use's own PAW data, which differ from the ground state's."}, "notes": ["The gradients are for atoms at rest. Vzz is the tensor's principal value of largest size. A coupling is the size of eQVzz/h, for the isotope's tabulated quadrupole moment Q (Stone, IAEA, INDC(NDS)-0833, 2021). A site's number counts its element's sites in the structure's order.", "Spin–orbit coupling is left out, which can move the gradients at and beside Pt and Au. In our tests it moved some heavy elements' by next to nothing, and Bi's in Bi₂Se₃ by over half."], "caution": "Some of these results are doubtful; see the notes after them.", "values": {"sites": {"Pt1": {"Vzz_1e21_V_per_m2": -4.57, "asymmetry": 0.08}, "Pt2": {"Vzz_1e21_V_per_m2": null}, "Pt3": {"Vzz_1e21_V_per_m2": -4.0, "asymmetry": 0.36}, "Au": {"Vzz_1e21_V_per_m2": 1.55, "asymmetry": 0.39, "Vzz_axis": "along a (towards a neighbouring Au)", "isotope": "197Au", "quadrupole_coupling_size_MHz": 20.5, "highest_NQR_line_MHz": 10.5}}}, "structure": {"cell": {"a": 2.783, "b": 8.451, "c": 11.87}, "sites": [["Pt", "4g", 0, 0.3335, 0], ["Pt", "4i", 0, 0, 0.3336], ["Pt", "8l", 0, 0.3326, 0.3319], ["Au", "2a", 0, 0, 0]], "relaxed_in": "r²SCAN", "starting_structure": "a calculated one from the Alexandria database"}, "ground_state": {"method": "r²SCAN", "program": "dft", "energy_above_hull_meV_per_atom": 30, "magnetic_order": "none"}, "notes_on_the_results": {"notes": ["In 10²¹ V/m², Vzz comes out as +0.28 (asymmetry 0.66) at Pt2. That isn't given as a value, since it changes much with the k-points.", "By Löwdin's projections in the DFT code, Au's d orbitals hold 9.67 electrons, and dxy + dx²−y² − (dxz + dyz)/2 − dz² is −0.02, with z along the axis of Vzz. These counts move charge from anions to cations, so they compare only between sites with like neighbours, and to about 0.03 electron. A positive imbalance makes Vzz more positive, but uneven p orbitals, which aren't counted, often outweigh it.", "The gradient at Pt1 and Pt3 is what is left of large parts that cancel.", "The gradient at Au is less sure than the known error says. Those of linear gold(I) were 11 to 38% too small, and those of square-planar gold(III) up to 1.9 mm/s off, most of all where the measured one is near zero.", "At Pt1 and Pt3, a coarser mesh of k-points may change the gradient by up to a quarter, or by 0.04 × 10²¹ V/m² where it is small.", "We haven't compared a gradient at Pt1 and Pt3 with measurement, so the known error doesn't cover it."]}, "run_times": {"this_property": ["r²SCAN single point with electric field gradients (9 atoms, 3,000 k-points): 29 s on 16 vCPUs (Intel Xeon).", "r²SCAN single point with electric field gradients on a coarser k-mesh as a check (9 atoms, 1,536 k-points): 2.2 min on 4 vCPUs (Intel Xeon).", "r²SCAN single point (9 atoms, 648 k-points): 41 s on 4 vCPUs (AMD EPYC).", "Together these used 19 vCPU-minutes."]}}